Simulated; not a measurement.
{"formula": "CsSnBr3", "space_group": "Pm-3m", "property": "infrared spectrum", "method": {"name": "r²SCAN+rVV10, from the harmonic vibrations at Γ and the Born charges, with the response to a field in r²SCAN", "program": "dft", "known_error": "In our tests of r²SCAN on 200 measured infrared and Raman lines of 41 crystals, half of the frequencies were within 1.6% and nine in ten within 7%, soft ones worst, but no intensity was compared with a measurement."}, "notes": ["By symmetry, the optical modes are 3T1u, seen in infrared spectra alone; and T2u, seen in neither.", "Only a few kinds of bond are examined in naming a mode's motion, so it may also stretch others.", "The lines are at their harmonic, transverse frequencies. Stability away from Γ wasn't calculated. Intensities are areas, averaged over directions and for a mole of the formula as it's written. A relative one has the largest as 100, and is null where symmetry forbids the line. Only the main shares of the kinetic energy are given.", "The remaining notes are on the crystal's structure and ground state.", "A real form can lie above another if it is made at high pressure or temperature. DFT can also misrank two forms, as r²SCAN puts rutile above anatase, and hcp Co above bcc.", "The ground state's two gaps alone don't show whether spin–orbit coupling has inverted the bands.", "With spin–orbit coupling a gap in r²SCAN+rVV10 is usually too narrow, unless the bands are inverted, so it needn't be nearer the real one than the gap without."], "caution": "Some of these results are doubtful; see the notes after them.", "structure": {"cell": {"a": 5.773}, "sites": [["Cs", "1a", 0, 0, 0], ["Sn", "1b", 0.5, 0.5, 0.5], ["Br", "3c", 0, 0.5, 0.5]], "relaxed_in": "r²SCAN+rVV10", "starting_structure": "a calculated one from the Materials Project"}, "values": {"infrared_active_lines": 3, "strongest_line_cm-1": 58, "its_intensity_km_per_mol": 1397, "total_intensity_km_per_mol": 1798, "highest_polar_longitudinal_frequency_cm-1": 162, "lines": [{"frequency_cm-1": 28, "symmetry": "T1u", "relative_intensity": 5, "raman_active": false, "kinetic_energy": "Cs 72%, Br 22%"}, {"frequency_cm-1": 36, "symmetry": "T2u", "relative_intensity": null, "raman_active": false, "kinetic_energy": "Br 100%"}, {"frequency_cm-1": 51, "symmetry": "T1u", "relative_intensity": 24, "raman_active": false, "kinetic_energy": "Br 97%"}, {"frequency_cm-1": 58, "symmetry": "T1u", "relative_intensity": 100, "raman_active": false, "kinetic_energy": "Sn 67%, Br 32%", "motion": "stretches Sn–Br"}]}, "ground_state": {"method": "r²SCAN+rVV10", "program": "dft", "energy_above_hull_meV_per_atom": 6, "magnetic_order": "none"}, "notes_on_the_results": {"notes": ["The Born charges, as means over directions and each element's atoms, are 1.31 for Cs, 5.22 for Sn and −2.17 for Br. A line's dipole needn't follow from the mean Born charges, since their principal values run from −5.40 to −0.56 for Br. A flat surface's strongest phonon polariton, at which the permittivity is −1, lies at 153 cm⁻¹.", "Spin–orbit coupling more than halves the gap in r²SCAN+rVV10, so these values, which leave it out, may be far off.", "The remaining notes are on the crystal's structure and ground state.", "Another structure of this formula, one from the Materials Project in space group Pnma, lies 6 meV per atom below the crystal.", "In r²SCAN+rVV10, a gap as narrow as this crystal's is often half the real one, or less."]}, "run_times": {"this_property": ["r²SCAN+rVV10 finite-difference Γ-point phonons with their ground state, 2 runs (5 atoms): 26 s (864 k-points) and 50 s (256 k-points) on 16 vCPUs (Intel Xeon).", "r²SCAN DFPT permittivity and Born charges with their ground state (5 atoms, 256 k-points, further k-points of its own for the field's response): 43 s on 4 vCPUs (AMD EPYC 9R45).", "Together these used 23 vCPU-minutes."]}}